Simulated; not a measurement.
{"formula": "TiZnAl2", "space_group": "P4/mmm", "property": "electric field gradients and quadrupole couplings", "method": {"name": "r²SCAN", "program": "dft", "known_error": "In our tests on 74 crystals, 83 quadrupole couplings of various elements lay typically 10% from the measured ones, and within 25% four times in five, though small ones can be far off."}, "notes": ["The gradients are for atoms at rest. Vzz is the tensor's principal value of largest size. A coupling is the size of eQVzz/h, for the isotope's tabulated quadrupole moment Q (Stone, IAEA, INDC(NDS)-0833, 2021)."], "caution": "Some of these results are doubtful; see the notes after them.", "structure": {"cell": {"a": 3.947, "c": 3.862}, "sites": [["Ti", "1a", 0, 0, 0], ["Zn", "1c", 0.5, 0.5, 0], ["Al", "2e", 0, 0.5, 0.5]], "relaxed_in": "r²SCAN", "starting_structure": "a calculated one from the Materials Project"}, "values": {"sites": {"Ti": {"Vzz_1e21_V_per_m2": -0.08, "asymmetry": 0.0, "isotope": "49Ti", "quadrupole_coupling_size_MHz": 0.496, "highest_NQR_line_MHz": 0.106}, "Zn": {"Vzz_1e21_V_per_m2": 4.13, "asymmetry": 0.0, "isotope": "67Zn", "quadrupole_coupling_size_MHz": 12.2, "highest_NQR_line_MHz": 3.65}, "Al": {"Vzz_1e21_V_per_m2": 2.31, "asymmetry": 0.11, "Vzz_axis": "at right angles to c", "isotope": "27Al", "quadrupole_coupling_size_MHz": 8.2, "highest_NQR_line_MHz": 2.45}}}, "ground_state": {"method": "r²SCAN", "program": "dft", "energy_above_hull_meV_per_atom": 0, "magnetic_order": "none"}, "notes_on_the_results": {"notes": ["Among the atoms of Al, Vzz lies along 2 different directions.", "By Löwdin's projections, Al's p orbital along the axis of Vzz holds 0.79 electrons, and the two across it 0.91 each on average. These counts move charge from anions to cations, so they compare only between sites with like neighbours, and to about 0.03 electron. In our tests an imbalance of under 0.2 electron followed the gradient poorly.", "At Ti and Zn, a coarser mesh of k-points may change the gradient by up to a quarter, or by 0.04 × 10²¹ V/m² where it is small."]}, "run_times": {"this_property": ["r²SCAN single point with electric field gradients (4 atoms, 16,000 k-points): 12 s on 16 vCPUs (AMD EPYC).", "r²SCAN single point with electric field gradients (4 atoms, 6,300 k-points): 24 s on 4 vCPUs (AMD EPYC).", "r²SCAN single point (4 atoms, 3,528 k-points): 18 s on 4 vCPUs (AMD EPYC).", "Together these used 6.0 vCPU-minutes."]}}